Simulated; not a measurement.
{"material": "Hf0.5Zr0.5O2 with Al on 12.5% of the cation sites and Nb on 12.5% of the cation sites, stress-free", "wanted": "its permittivity, stiffness and piezoelectric constants", "series": ["Hf0.5Zr0.5O2 with n Al on cation sites and n Nb on cation sites, in a cell of 32 formula units, stress-free: the number n changes", "Fluorite oxides with 4 Al on cation sites and 4 Nb on cation sites, in a cell of 32 formula units, stress-free: the host changes", "Hf0.5Zr0.5O2 with 4 X on cation sites and 4 Nb on cation sites, in a cell of 32 formula units, stress-free: the element X changes"], "method": "Plane-wave PAW DFT in our DFT code, at 0 K, in a neutral periodic cell of 32 formula units, Hf12Zr12Al4Nb4O64, with a smooth cutoff centred at 570 eV (510 in HSE06). Structures were searched with the learned potential PET-MAD, and relaxed on the forces of r²SCAN+rVV10. The cations are in one fixed quasi-random arrangement. The search for the tetragonal phase leans against forms in which Hf and Zr lose their eighth bond, so such a form can lie lower. The cell's edges are relaxed and its angles held, but for the monoclinic one. Values in r²SCAN, PBEsol, LDA and HSE06 are each relaxed again in that functional, on its own lattice. Gaps are between the last filled and the first empty level on four k-points that include Γ, after a search for lower electronic states. Optical permittivities and Born charges are by perturbation theory, on k-points that our DFT code refines. The ions' harmonic response, the stiffness and the Berry phases are by finite differences on the k-point (¼, ¼, ¼), and in HSE06 on those four points.", "definitions": "Permittivities are relative and at fixed strain, stiffnesses are at fixed field, and piezoelectric constants are the proper ones. All are those of one domain, with no part from moving walls, hopping defects or a change of phase. Axes 1, 2 and 3 are x, y and z, which lie along or near each cell's a, b and c. In the polar phase a is the long axis, and c points along the polarisation as counted from the fluorite structure. The tetragonal phase has a cell like the fluorite's, and its fourfold axis is that of its largest shift, which is usually a. d33f is along c, with the plane across it clamped. A mean is a third of the trace. The effective polar frequency is that at which one vibration with all the Born charges' strength would give the ions' part of the permittivity. The shifts are means along axis 3, for a field or a strain along it, and linearity is tested only there. Coordinations are Hoppe's effective ones.", "known_errors": ["Mean errors of r²SCAN+rVV10 against measurements at room temperature, with marks that were set beforehand: monoclinic and polar fluorites' static permittivity, 17% on 4 values (mark 25%); bulk yttria-stabilised zirconia's static permittivity, 21% on 4 values (mark 20%) and 44% on 1 change with doping, which misses; doped tetragonal and cubic films' static permittivity, 41% on 6 values (mark 25%), which misses; yttria-stabilised zirconia's optical permittivity, 9% on 1 value (mark 10%).", "For HfO2 and its alloys alone, the sizes were off by these amounts: static permittivity −31 to +145% (8 values).", "For ZrO2 and its alloys alone, the sizes were off by these amounts: static permittivity −11 to +27% (6 values); optical permittivity +9% (1 value).", "Laboratories differ by up to about half on these permittivities. Stiffnesses, piezoelectric constants, strained films and uncompensated vacancies weren't checked against measurements.", "Against denser k-meshes, in one or two doped cells, the semilocal permittivities, stiffnesses and e33 moved by 0.2% at most, and the shears' e by under 2%, but the one k-point splits tetragonal HfO2's two equal principal values by up to 6%.", "In 16 polar cells VASP, along our DFT code's patterns of shifts, differed on average by 2.9% in the ions' part of ε33, 3.7% in e33 and 0.6% in C33.", "In 3 doped hafnias, the standard deviation between two or three quasi-random arrangements was 0 to 2% in the monoclinic phase's mean static permittivity, 1 to 5% in the polar one's, 18 to 39% in the tetragonal one's and 7 to 43% in e33.", "In 5 doped zirconias, the standard deviation between two or three quasi-random arrangements was 0 to 1% in the monoclinic phase's mean static permittivity, 1 to 10% in the polar one's, 2 to 7% in the tetragonal one's and 3 to 32% in e33."], "doubts": ["Some of these results are doubtful; see the notes after them."], "phases": {"polar orthorhombic (Pca2₁)": {"mean_static_permittivity": {"r²SCAN+rVV10": 25.9, "r²SCAN": 34.1, "PBEsol": 26.7, "LDA": 24.9}, "static_permittivity_11_22_33": {"r²SCAN+rVV10": [19.6, 28.3, 29.7], "r²SCAN": [19.7, 40.2, 42.4], "PBEsol": [20.8, 29.3, 30.1], "LDA": [20.1, 27.3, 27.2]}, "mean_optical_permittivity": {"r²SCAN+rVV10": 4.88, "r²SCAN": 4.82, "PBEsol": 5.33, "LDA": 5.38}, "e33_C_per_m2": {"r²SCAN+rVV10": -2.06, "r²SCAN": -4.41, "PBEsol": -1.97, "LDA": -1.58}, "e31_C_per_m2": {"r²SCAN+rVV10": -3.47, "r²SCAN": -6.58, "PBEsol": -3.28, "LDA": -2.2}, "e32_C_per_m2": {"r²SCAN+rVV10": -2.13, "r²SCAN": -3.78, "PBEsol": -2.09, "LDA": -1.61}, "e15_C_per_m2": {"r²SCAN+rVV10": -0.61, "r²SCAN": -0.83, "PBEsol": -0.57, "LDA": -0.27}, "e24_C_per_m2": {"r²SCAN+rVV10": 0.57, "r²SCAN": 0.23, "PBEsol": 0.59, "LDA": 1.08}, "d33_pm_per_V": {"r²SCAN+rVV10": -4.2, "r²SCAN": -35.3, "PBEsol": -4.7, "LDA": -2.5}, "d31_pm_per_V": {"r²SCAN+rVV10": -14.8, "r²SCAN": -108.0, "PBEsol": -15.0, "LDA": -5.8}, "d32_pm_per_V": {"r²SCAN+rVV10": -1.3, "r²SCAN": 2.9, "PBEsol": -1.8, "LDA": -1.7}, "d15_pm_per_V": {"r²SCAN+rVV10": -12.4, "r²SCAN": -37.7, "PBEsol": -12.3, "LDA": -3.8}, "d24_pm_per_V": {"r²SCAN+rVV10": 5.5, "r²SCAN": -14.8, "PBEsol": 5.7, "LDA": 15.2}, "d33f_pm_per_V": {"r²SCAN+rVV10": -6.14, "r²SCAN": -16.49, "PBEsol": -6.5, "LDA": -4.25}, "C11_C22_C33_GPa": {"r²SCAN+rVV10": [230, 363, 350], "r²SCAN": [94, 325, 286], "PBEsol": [226, 344, 331], "LDA": [315, 367, 366]}, "C23_C13_C12_GPa": {"r²SCAN+rVV10": [116, 46, 87], "r²SCAN": [76, -38, 29], "PBEsol": [107, 45, 83], "LDA": [123, 84, 118]}, "C44_C55_C66_GPa": {"r²SCAN+rVV10": [76, 52, 95], "r²SCAN": [73, 29, 78], "PBEsol": [69, 49, 91], "LDA": [69, 65, 107]}, "Hill_bulk_and_shear_moduli_GPa": {"r²SCAN+rVV10": [150, 85], "r²SCAN": [69, 64], "PBEsol": [141, 79], "LDA": [185, 92]}, "gap_eV": {"r²SCAN+rVV10": 3.47, "r²SCAN": 3.55, "PBEsol": 3.07, "LDA": 2.98}, "lattice_constants_A": {"r²SCAN+rVV10": [5.291, 4.957, 5.025], "r²SCAN": [5.341, 4.965, 5.046], "PBEsol": [5.275, 4.955, 5.017], "LDA": [5.196, 4.918, 4.966]}, "no_value": {"HSE06": "It relaxed to a structure nearer to the Pbcn phase. It ended 0.11 Å rms from the pure Pbcn phase, with 0 atoms over 0.7 Å from its sites, and 0% of the way to the monoclinic phase."}, "what_explains_them_in_r²SCAN+rVV10": {"volume_per_cation_site_A3": 32.95, "density_g_per_cm3": 7.466, "by_element": {"Al": {"coordination": 5.4, "bond_A": 1.929, "bader_charge_e": 2.6, "mean_born_charge_e": 3.4, "shift_against_O_pm_per_MV_per_cm": 0.65, "shift_against_O_pm_per_percent_of_strain": -0.76}, "Hf": {"coordination": 6.4, "bond_A": 2.112, "bader_charge_e": 2.73, "mean_born_charge_e": 5.28, "shift_against_O_pm_per_MV_per_cm": 1.07, "shift_against_O_pm_per_percent_of_strain": -1.35}, "Zr": {"coordination": 6.3, "bond_A": 2.123, "bader_charge_e": 2.69, "mean_born_charge_e": 5.31, "shift_against_O_pm_per_MV_per_cm": 1.08, "shift_against_O_pm_per_percent_of_strain": -1.35}, "Nb": {"coordination": 5.9, "bond_A": 2.011, "bader_charge_e": 2.87, "mean_born_charge_e": 6.11, "shift_against_O_pm_per_MV_per_cm": 1.0, "shift_against_O_pm_per_percent_of_strain": -1.84}, "O": {"coordination": 3.1, "bond_A": 2.075, "bader_charge_e": -1.36, "mean_born_charge_e": -2.58}}, "largest_shear_stress_that_the_held_shape_leaves_GPa": 0.8, "anions'_mean_polar_shift_A": 0.213, "effective_polar_frequency_per_cm": 293, "ions'_part_of_the_permittivity_33": {"linear": 24.9, "between fields of ±1 MV/cm": 25.0}, "with_the_ions_clamped": {"e33_C_per_m2": 0.53, "C33_GPa": 451}, "ions'_part_of_e33_C_per_m2": {"linear": -2.59, "between strains of ±0.5%": -2.61}}}, "tetragonal (P4₂/nmc)": {"not_found": "It relaxed to a structure nearer to the polar phase. It ended 0.33 Å rms from the pure polar phase, with 4 atoms over 0.7 Å from its sites, and 45% of the way to the Pbcn phase."}, "monoclinic (P2₁/c)": {"mean_static_permittivity": {"r²SCAN+rVV10": 20.1, "r²SCAN": 20.5, "PBEsol": 20.9, "LDA": 19.7, "HSE06": 19.5}, "static_permittivity's_principal_values": {"r²SCAN+rVV10": [16.7, 21.0, 22.7], "r²SCAN": [17.1, 21.2, 23.2], "PBEsol": [17.3, 21.8, 23.6], "LDA": [16.3, 20.7, 22.2], "HSE06": [16.2, 20.1, 22.2]}, "mean_optical_permittivity": {"r²SCAN+rVV10": 4.79, "r²SCAN": 4.75, "PBEsol": 5.21, "LDA": 5.23, "HSE06": 4.43}, "Hill_bulk_and_shear_moduli_GPa": {"r²SCAN+rVV10": [200, 87]}, "gap_eV": {"r²SCAN+rVV10": 3.31, "r²SCAN": 3.4, "PBEsol": 2.89, "LDA": 2.86, "HSE06": 4.62}, "lattice_constants_A": {"r²SCAN+rVV10": [5.295, 5.052, 5.08], "r²SCAN": [5.319, 5.069, 5.087], "PBEsol": [5.278, 5.048, 5.087], "LDA": [5.221, 5.004, 5.056], "HSE06": [5.309, 5.068, 5.079]}, "what_explains_them_in_r²SCAN+rVV10": {"angles_deg": [90.0, 90.0, 98.3], "volume_per_cation_site_A3": 33.62, "density_g_per_cm3": 7.317, "by_element": {"Al": {"coordination": 5.2, "bond_A": 1.921, "bader_charge_e": 2.6, "mean_born_charge_e": 3.44, "shift_against_O_pm_per_MV_per_cm": 0.83}, "Hf": {"coordination": 6.6, "bond_A": 2.118, "bader_charge_e": 2.72, "mean_born_charge_e": 5.21, "shift_against_O_pm_per_MV_per_cm": 0.57}, "Zr": {"coordination": 6.5, "bond_A": 2.121, "bader_charge_e": 2.68, "mean_born_charge_e": 5.25, "shift_against_O_pm_per_MV_per_cm": 0.59}, "Nb": {"coordination": 6.2, "bond_A": 2.024, "bader_charge_e": 2.87, "mean_born_charge_e": 6.11, "shift_against_O_pm_per_MV_per_cm": 0.51}, "O": {"coordination": 3.2, "bond_A": 2.084, "bader_charge_e": -1.35, "mean_born_charge_e": -2.56}}, "largest_shear_stress_that_the_held_shape_leaves_GPa": 1.1, "effective_polar_frequency_per_cm": 340, "ions'_part_of_the_permittivity_33": {"linear": 16.1, "between fields of ±1 MV/cm": 16.1}}}}, "changes": {"from": "Hf0.5Zr0.5O2, stress-free", "the polar phase's mean static permittivity": {"r²SCAN+rVV10": 3.0, "r²SCAN": 10.5, "PBEsol": 2.5, "LDA": 2.2, "methods_agree_on_the_sign": "yes"}, "the polar phase's e33, in C/m²": {"r²SCAN+rVV10": -0.54, "r²SCAN": -3.04, "PBEsol": -0.53, "LDA": 0.03, "methods_agree_on_the_sign": "no"}, "the polar phase's d33 with its plane clamped, in pm/V": {"r²SCAN+rVV10": -2.26, "r²SCAN": -13.01, "PBEsol": -2.68, "LDA": -0.09, "methods_agree_on_the_sign": "yes"}, "the monoclinic phase's mean static permittivity": {"r²SCAN+rVV10": 1.6, "r²SCAN": 1.7, "PBEsol": 1.5, "LDA": 1.2, "HSE06": 1.4, "methods_agree_on_the_sign": "yes"}}, "r²SCAN+rVV10_structure_of_the_polar_phase": {"cell_A": [[10.582, 0.0, 0.0], [0.0, 9.913, 0.0], [0.0, 0.0, 10.05]], "fractional_positions": {"Al": "0.9634 0.9975 0.9914; 0.5310 0.7418 0.7228; 0.4718 0.5056 0.4846; 0.1919 0.2249 0.0023", "Hf": "0.9861 0.9888 0.5066; 0.0164 0.7640 0.2502; 0.9917 0.4935 0.5029; 0.0164 0.2513 0.7581; 0.7325 0.7485 0.4981; 0.7408 0.2553 0.4998; 0.5149 0.7606 0.2518; 0.4851 0.4968 0.9965; 0.5180 0.2642 0.7479; 0.2721 0.0031 0.2424; 0.2324 0.7619 0.0074; 0.2381 0.7623 0.5049", "Zr": "0.0121 0.7630 0.7570; 0.9850 0.4928 0.9981; 0.0211 0.2492 0.2521; 0.7563 0.9890 0.7516; 0.7698 0.9910 0.2493; 0.7285 0.7591 0.9978; 0.7718 0.4942 0.2527; 0.7338 0.2560 0.0082; 0.4853 0.9970 0.9902; 0.4872 0.9838 0.5119; 0.2644 0.9949 0.7570; 0.2404 0.2598 0.5079", "Nb": "0.7680 0.4890 0.7496; 0.5174 0.2664 0.2587; 0.2881 0.5058 0.7438; 0.2684 0.4883 0.2475", "O": "0.8526 0.8573 0.8747; 0.8858 0.8516 0.6260; 0.8637 0.8533 0.3758; 0.9003 0.8674 0.1214; 0.9325 0.5862 0.8187; 0.8191 0.5846 0.5778; 0.9361 0.5949 0.3296; 0.8166 0.5941 0.0729; 0.8525 0.3592 0.8714; 0.9007 0.3575 0.6278; 0.8663 0.3577 0.3783; 0.8967 0.3574 0.1259; 0.9269 0.0899 0.8313; 0.8201 0.0901 0.5786; 0.9311 0.0921 0.3350; 0.8192 0.0903 0.0723; 0.5956 0.8712 0.8661; 0.6351 0.8749 0.6258; 0.6149 0.8966 0.3754; 0.6407 0.8949 0.1224; 0.6853 0.6459 0.8095; 0.5663 0.6400 0.5645; 0.6832 0.6602 0.3183; 0.5651 0.6579 0.0747; 0.6134 0.3967 0.8790; 0.6633 0.3766 0.6421; 0.5983 0.3929 0.3929; 0.6443 0.3935 0.1347; 0.6709 0.1471 0.8409; 0.5777 0.1497 0.5808; 0.6853 0.1691 0.3175; 0.5641 0.1633 0.0885; 0.3431 0.8745 0.8910; 0.3934 0.8428 0.6370; 0.3647 0.8642 0.3780; 0.3963 0.8662 0.1275; 0.4372 0.6129 0.8149; 0.3226 0.5883 0.5702; 0.4307 0.5932 0.3257; 0.3167 0.5901 0.0815; 0.3622 0.3744 0.8638; 0.4092 0.3711 0.6135; 0.3582 0.3635 0.3711; 0.4123 0.3735 0.1402; 0.4315 0.0993 0.8187; 0.3243 0.0906 0.5761; 0.4392 0.1095 0.3283; 0.3123 0.1110 0.0736; 0.0920 0.8864 0.9003; 0.1369 0.8914 0.6365; 0.1118 0.8840 0.3884; 0.1557 0.8755 0.1486; 0.1848 0.6421 0.8261; 0.0743 0.6579 0.5764; 0.1903 0.6440 0.3250; 0.0709 0.6486 0.0811; 0.1017 0.3657 0.9027; 0.1537 0.3954 0.6452; 0.1175 0.3934 0.3812; 0.1671 0.3629 0.1373; 0.1804 0.1531 0.8345; 0.0742 0.1557 0.5820; 0.1819 0.1517 0.3375; 0.0604 0.1312 0.0785"}}, "notes_on_the_results": {"doubts": ["The polar phase's softest strain has a modulus of 46 GPa in r²SCAN+rVV10, 24 GPa in r²SCAN, 40 GPa in PBEsol and 61 GPa in LDA, so the constants d that involve it are uncertain.", "The methods disagree widely on the polar phase's e33, in C/m²: from -4.41 to -1.58."]}, "run_times": ["one phase's search with PET-MAD, and its r²SCAN+rVV10 relaxations in our DFT code, 6 runs (96 atoms): 210 to 490 s each on 8 vCPUs (AMD EPYC).", "r²SCAN+rVV10 relaxations and responses to fields and strains, for 2 phases, in our DFT code (96 atoms): 2,713 s on 16 vCPUs (AMD EPYC).", "the phases relaxed again in r²SCAN, in our DFT code, with steps from PET-MAD (96 atoms): 226 s on 8 vCPUs (AMD EPYC).", "r²SCAN relaxations and responses to fields and strains, for 2 phases, in our DFT code (96 atoms): 1,518 s on 16 vCPUs (AMD EPYC).", "the phases relaxed again in PBEsol, in our DFT code, with steps from PET-MAD (96 atoms): 152 s on 8 vCPUs (AMD EPYC).", "PBEsol relaxations and responses to fields and strains, for 2 phases, in our DFT code (96 atoms): 1,296 s on 16 vCPUs (AMD EPYC).", "the phases relaxed again in LDA, in our DFT code, with steps from PET-MAD (96 atoms): 187 s on 8 vCPUs (AMD EPYC).", "LDA relaxations and responses to fields and strains, for 2 phases, in our DFT code (96 atoms): 1,153 s on 16 vCPUs (AMD EPYC).", "HSE06 relaxations and responses to fields and strains, for 2 phases, in our DFT code (96 atoms): 369 s on one H200."]}